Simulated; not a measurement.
{"formula": "Ba(C2H2O4)(C2O4)·2H2O", "space_group": "C2/c", "property": "infrared spectrum", "method": {"name": "r²SCAN+rVV10, from the harmonic vibrations at Γ and the Born charges, with the response to a field in r²SCAN", "program": "dft", "known_error": "In our tests of r²SCAN on 200 measured infrared and Raman lines of 41 crystals, half of the frequencies were within 1.6% and nine in ten within 7%, soft ones worst, but no intensity was compared with a measurement."}, "notes": ["By symmetry, the optical modes are 31Ag + 32Bg, seen in Raman spectra alone; and 30Au + 30Bu, seen in infrared spectra alone.", "Only a few kinds of bond are examined in naming a mode's motion, so it may also stretch others.", "The lines are at their harmonic, transverse frequencies. Stability away from Γ wasn't calculated. Intensities are areas, averaged over directions and for a mole of the formula as it's written. A relative one has the largest as 100, and is null where symmetry forbids the line. Brackets give the direction of the field that is absorbed. Only the main shares of the kinetic energy are given.", "The remaining notes are on the crystal's structure and ground state.", "The gap in r²SCAN+rVV10 is typically 20 to 30% too narrow, by our tests."], "caution": "Some of these results are doubtful; see the notes after them.", "values": {"infrared_active_lines": 60, "strongest_line_cm-1": 1972, "its_intensity_km_per_mol": 3493, "total_intensity_km_per_mol": 23811, "highest_polar_longitudinal_frequency_cm-1": 3691, "lines": [{"frequency_cm-1": 47, "symmetry": "Ag", "relative_intensity": null, "raman_active": true, "kinetic_energy": "Ba 67%, O 31%"}, {"frequency_cm-1": 61, "symmetry": "Au (∥ b)", "relative_intensity": 0, "raman_active": false, "kinetic_energy": "O 81%, C 16%"}, {"frequency_cm-1": 65, "symmetry": "Bu (⊥ b)", "relative_intensity": 0, "raman_active": false, "kinetic_energy": "O 75%, C 22%", "motion": "shifts C₂H₂O₄ groups"}, {"frequency_cm-1": 69, "symmetry": "Bg", "relative_intensity": null, "raman_active": true, "kinetic_energy": "Ba 73%, O 25%"}, {"frequency_cm-1": 78, "symmetry": "Au (∥ b)", "relative_intensity": 2, "raman_active": false, "kinetic_energy": "Ba 51%, O 37%"}, {"frequency_cm-1": 83, "symmetry": "Ag", "relative_intensity": null, "raman_active": true, "kinetic_energy": "O 67%, Ba 27%"}, {"frequency_cm-1": 93, "symmetry": "Bu (⊥ b)", "relative_intensity": 0, "raman_active": false, "kinetic_energy": "O 67%, C 17%, Ba 15%"}, {"frequency_cm-1": 96, "symmetry": "Au (∥ b)", "relative_intensity": 0, "raman_active": false, "kinetic_energy": "O 80%"}, {"frequency_cm-1": 98, "symmetry": "Bg", "relative_intensity": null, "raman_active": true, "kinetic_energy": "O 57%, Ba 39%"}, {"frequency_cm-1": 110, "symmetry": "Bu (⊥ b)", "relative_intensity": 2, "raman_active": false, "kinetic_energy": "O 66%, Ba 26%"}, {"frequency_cm-1": 114, "symmetry": "Bg", "relative_intensity": null, "raman_active": true, "kinetic_energy": "O 84%"}, {"frequency_cm-1": 115, "symmetry": "Bu (⊥ b)", "relative_intensity": 3, "raman_active": false, "kinetic_energy": "O 63%, Ba 25%"}, {"frequency_cm-1": 117, "symmetry": "Au (∥ b)", "relative_intensity": 0, "raman_active": false, "kinetic_energy": "O 84%", "motion": "shifts H₂O groups"}, {"frequency_cm-1": 118, "symmetry": "Ag", "relative_intensity": null, "raman_active": true, "kinetic_energy": "O 92%", "motion": "shifts H₂O groups"}, {"frequency_cm-1": 120, "symmetry": "Bg", "relative_intensity": null, "raman_active": true, "kinetic_energy": "O 66%, Ba 27%"}, {"frequency_cm-1": 142, "symmetry": "Au (∥ b)", "relative_intensity": 0, "raman_active": false, "kinetic_energy": "O 78%, C 19%"}, {"frequency_cm-1": 145, "symmetry": "Bu (⊥ b)", "relative_intensity": 0, "raman_active": false, "kinetic_energy": "O 71%"}, {"frequency_cm-1": 146, "symmetry": "Bg", "relative_intensity": null, "raman_active": true, "kinetic_energy": "O 77%, Ba 16%"}, {"frequency_cm-1": 146, "symmetry": "Ag", "relative_intensity": null, "raman_active": true, "kinetic_energy": "O 93%", "motion": "turns C₂H₂O₄ groups"}, {"frequency_cm-1": 149, "symmetry": "Bu (⊥ b)", "relative_intensity": 2, "raman_active": false, "kinetic_energy": "O 55%, Ba 26%, C 19%", "motion": "shifts C₂H₂O₄ groups"}, {"frequency_cm-1": 152, "symmetry": "Ag", "relative_intensity": null, "raman_active": true, "kinetic_energy": "O 90%"}, {"frequency_cm-1": 153, "symmetry": "Bg", "relative_intensity": null, "raman_active": true, "kinetic_energy": "O 80%"}, {"frequency_cm-1": 154, "symmetry": "Au (∥ b)", "relative_intensity": 0, "raman_active": false, "kinetic_energy": "O 71%, C 27%", "motion": "shifts C₂H₂O₄ groups"}, {"frequency_cm-1": 157, "symmetry": "Au (∥ b)", "relative_intensity": 0, "raman_active": false, "kinetic_energy": "O 77%, C 20%"}, {"frequency_cm-1": 163, "symmetry": "Bu (⊥ b)", "relative_intensity": 0, "raman_active": false, "kinetic_energy": "O 81%, C 17%"}, {"frequency_cm-1": 163, "symmetry": "Ag", "relative_intensity": null, "raman_active": true, "kinetic_energy": "O 90%", "motion": "turns C₂H₂O₄ groups"}, {"frequency_cm-1": 166, "symmetry": "Bg", "relative_intensity": null, "raman_active": true, "kinetic_energy": "O 89%", "motion": "turns C₂H₂O₄ groups"}, {"frequency_cm-1": 174, "symmetry": "Au (∥ b)", "relative_intensity": 0, "raman_active": false, "kinetic_energy": "O 84%"}, {"frequency_cm-1": 176, "symmetry": "Ag", "relative_intensity": null, "raman_active": true, "kinetic_energy": "O 94%", "motion": "turns C₂O₄ groups"}, {"frequency_cm-1": 177, "symmetry": "Bu (⊥ b)", "relative_intensity": 0, "raman_active": false, "kinetic_energy": "O 92%"}, {"frequency_cm-1": 180, "symmetry": "Bg", "relative_intensity": null, "raman_active": true, "kinetic_energy": "O 96%"}, {"frequency_cm-1": 188, "symmetry": "Au (∥ b)", "relative_intensity": 1, "raman_active": false, "kinetic_energy": "O 90%"}, {"frequency_cm-1": 193, "symmetry": "Bu (⊥ b)", "relative_intensity": 3, "raman_active": false, "kinetic_energy": "O 76%"}, {"frequency_cm-1": 194, "symmetry": "Ag", "relative_intensity": null, "raman_active": true, "kinetic_energy": "O 91%"}, {"frequency_cm-1": 196, "symmetry": "Bg", "relative_intensity": null, "raman_active": true, "kinetic_energy": "O 77%"}, {"frequency_cm-1": 215, "symmetry": "Bu (⊥ b)", "relative_intensity": 0, "raman_active": false, "kinetic_energy": "O 80%"}, {"frequency_cm-1": 216, "symmetry": "Au (∥ b)", "relative_intensity": 0, "raman_active": false, "kinetic_energy": "O 86%"}, {"frequency_cm-1": 226, "symmetry": "Ag", "relative_intensity": null, "raman_active": true, "kinetic_energy": "O 90%", "motion": "turns C₂H₂O₄ groups"}, {"frequency_cm-1": 228, "symmetry": "Bg", "relative_intensity": null, "raman_active": true, "kinetic_energy": "O 88%"}, {"frequency_cm-1": 271, "symmetry": "Ag", "relative_intensity": null, "raman_active": true, "kinetic_energy": "O 88%", "motion": "shifts H₂O groups"}, {"frequency_cm-1": 279, "symmetry": "Au (∥ b)", "relative_intensity": 0, "raman_active": false, "kinetic_energy": "O 83%"}, {"frequency_cm-1": 280, "symmetry": "Bg", "relative_intensity": null, "raman_active": true, "kinetic_energy": "O 87%", "motion": "shifts H₂O groups"}, {"frequency_cm-1": 285, "symmetry": "Bu (⊥ b)", "relative_intensity": 0, "raman_active": false, "kinetic_energy": "O 85%"}, {"frequency_cm-1": 339, "symmetry": "Au (∥ b)", "relative_intensity": 9, "raman_active": false, "kinetic_energy": "O 88%", "motion": "bends C₂H₂O₄ groups"}, {"frequency_cm-1": 341, "symmetry": "Bu (⊥ b)", "relative_intensity": 4, "raman_active": false, "kinetic_energy": "O 87%", "motion": "bends C₂H₂O₄ groups"}, {"frequency_cm-1": 417, "symmetry": "Bu (⊥ b)", "relative_intensity": 10, "raman_active": false, "kinetic_energy": "O 84%", "motion": "bends C₂O₄ groups"}, {"frequency_cm-1": 425, "symmetry": "Au (∥ b)", "relative_intensity": 12, "raman_active": false, "kinetic_energy": "O 84%", "motion": "bends C₂O₄ groups"}, {"frequency_cm-1": 455, "symmetry": "Au (∥ b)", "relative_intensity": 0, "raman_active": false, "kinetic_energy": "H 74%", "motion": "turns H₂O groups"}, {"frequency_cm-1": 457, "symmetry": "Ag", "relative_intensity": null, "raman_active": true, "kinetic_energy": "O 58%, H 37%"}, {"frequency_cm-1": 458, "symmetry": "Bg", "relative_intensity": null, "raman_active": true, "kinetic_energy": "O 88%", "motion": "bends C₂H₂O₄ groups"}, {"frequency_cm-1": 464, "symmetry": "Ag", "relative_intensity": null, "raman_active": true, "kinetic_energy": "H 62%, O 35%", "motion": "turns H₂O groups"}, {"frequency_cm-1": 474, "symmetry": "Bu (⊥ b)", "relative_intensity": 2, "raman_active": false, "kinetic_energy": "C 41%, H 39%, O 20%", "motion": "bends C₂O₄ groups"}, {"frequency_cm-1": 502, "symmetry": "Bu (⊥ b)", "relative_intensity": 3, "raman_active": false, "kinetic_energy": "C 64%, O 27%", "motion": "bends C₂H₂O₄ groups"}, {"frequency_cm-1": 502, "symmetry": "Au (∥ b)", "relative_intensity": 4, "raman_active": false, "kinetic_energy": "C 61%, O 26%", "motion": "bends C₂H₂O₄ groups"}, {"frequency_cm-1": 512, "symmetry": "Bg", "relative_intensity": null, "raman_active": true, "kinetic_energy": "H 74%, O 22%", "motion": "turns H₂O groups"}, {"frequency_cm-1": 518, "symmetry": "Au (∥ b)", "relative_intensity": 2, "raman_active": false, "kinetic_energy": "C 60%, O 29%"}, {"frequency_cm-1": 520, "symmetry": "Bg", "relative_intensity": null, "raman_active": true, "kinetic_energy": "O 70%, H 22%"}, {"frequency_cm-1": 523, "symmetry": "Ag", "relative_intensity": null, "raman_active": true, "kinetic_energy": "O 86%", "motion": "bends C₂O₄ groups"}, {"frequency_cm-1": 538, "symmetry": "Bu (⊥ b)", "relative_intensity": 5, "raman_active": false, "kinetic_energy": "H 80%", "motion": "turns H₂O groups"}, {"frequency_cm-1": 554, "symmetry": "Bg", "relative_intensity": null, "raman_active": true, "kinetic_energy": "H 80%, O 16%", "motion": "turns H₂O groups"}, {"frequency_cm-1": 556, "symmetry": "Bu (⊥ b)", "relative_intensity": 4, "raman_active": false, "kinetic_energy": "H 63%, C 23%", "motion": "turns H₂O groups"}, {"frequency_cm-1": 558, "symmetry": "Ag", "relative_intensity": null, "raman_active": true, "kinetic_energy": "H 83%", "motion": "turns H₂O groups"}, {"frequency_cm-1": 560, "symmetry": "Au (∥ b)", "relative_intensity": 2, "raman_active": false, "kinetic_energy": "H 94%", "motion": "turns H₂O groups"}, {"frequency_cm-1": 572, "symmetry": "Bg", "relative_intensity": null, "raman_active": true, "kinetic_energy": "O 68%, H 17%, C 15%", "motion": "bends C₂H₂O₄ groups"}, {"frequency_cm-1": 572, "symmetry": "Ag", "relative_intensity": null, "raman_active": true, "kinetic_energy": "O 68%, C 16%, H 16%", "motion": "bends C₂H₂O₄ groups"}, {"frequency_cm-1": 632, "symmetry": "Ag", "relative_intensity": null, "raman_active": true, "kinetic_energy": "O 79%", "motion": "bends C₂O₄ groups"}, {"frequency_cm-1": 638, "symmetry": "Bg", "relative_intensity": null, "raman_active": true, "kinetic_energy": "O 80%", "motion": "bends C₂O₄ groups"}, {"frequency_cm-1": 647, "symmetry": "Bu (⊥ b)", "relative_intensity": 17, "raman_active": false, "kinetic_energy": "H 88%", "motion": "turns H₂O groups"}, {"frequency_cm-1": 657, "symmetry": "Au (∥ b)", "relative_intensity": 0, "raman_active": false, "kinetic_energy": "H 89%", "motion": "turns H₂O groups"}, {"frequency_cm-1": 663, "symmetry": "Ag", "relative_intensity": null, "raman_active": true, "kinetic_energy": "H 89%", "motion": "turns H₂O groups"}, {"frequency_cm-1": 696, "symmetry": "Bg", "relative_intensity": null, "raman_active": true, "kinetic_energy": "H 90%", "motion": "turns H₂O groups"}, {"frequency_cm-1": 735, "symmetry": "Au (∥ b)", "relative_intensity": 2, "raman_active": false, "kinetic_energy": "O 69%, C 23%", "motion": "bends C₂H₂O₄ groups"}, {"frequency_cm-1": 736, "symmetry": "Bu (⊥ b)", "relative_intensity": 1, "raman_active": false, "kinetic_energy": "O 69%, C 22%", "motion": "bends C₂H₂O₄ groups"}, {"frequency_cm-1": 776, "symmetry": "Au (∥ b)", "relative_intensity": 2, "raman_active": false, "kinetic_energy": "O 68%, C 25%", "motion": "bends C₂O₄ groups"}, {"frequency_cm-1": 778, "symmetry": "Bu (⊥ b)", "relative_intensity": 6, "raman_active": false, "kinetic_energy": "O 66%, C 25%", "motion": "bends C₂O₄ groups"}, {"frequency_cm-1": 837, "symmetry": "Bg", "relative_intensity": null, "raman_active": true, "kinetic_energy": "C 88%", "motion": "bends C₂H₂O₄ groups"}, {"frequency_cm-1": 837, "symmetry": "Ag", "relative_intensity": null, "raman_active": true, "kinetic_energy": "C 88%", "motion": "bends C₂H₂O₄ groups"}, {"frequency_cm-1": 856, "symmetry": "Ag", "relative_intensity": null, "raman_active": true, "kinetic_energy": "C 86%", "motion": "bends C₂O₄ groups"}, {"frequency_cm-1": 856, "symmetry": "Bg", "relative_intensity": null, "raman_active": true, "kinetic_energy": "C 87%", "motion": "bends C₂O₄ groups"}, {"frequency_cm-1": 864, "symmetry": "Bg", "relative_intensity": null, "raman_active": true, "kinetic_energy": "O 69%, C 23%", "motion": "stretches C–C"}, {"frequency_cm-1": 865, "symmetry": "Ag", "relative_intensity": null, "raman_active": true, "kinetic_energy": "O 68%, C 24%", "motion": "stretches C–C"}, {"frequency_cm-1": 906, "symmetry": "Ag", "relative_intensity": null, "raman_active": true, "kinetic_energy": "O 71%, C 26%", "motion": "stretches C–C"}, {"frequency_cm-1": 907, "symmetry": "Bg", "relative_intensity": null, "raman_active": true, "kinetic_energy": "O 70%, C 25%", "motion": "stretches C–C"}, {"frequency_cm-1": 1220, "symmetry": "Bu (⊥ b)", "relative_intensity": 2, "raman_active": false, "kinetic_energy": "H 76%, O 15%", "motion": "bends C₂H₂O₄ groups"}, {"frequency_cm-1": 1221, "symmetry": "Au (∥ b)", "relative_intensity": 22, "raman_active": false, "kinetic_energy": "H 80%", "motion": "bends C₂H₂O₄ groups"}, {"frequency_cm-1": 1254, "symmetry": "Ag", "relative_intensity": null, "raman_active": true, "kinetic_energy": "H 91%", "motion": "bends C₂H₂O₄ groups"}, {"frequency_cm-1": 1255, "symmetry": "Bg", "relative_intensity": null, "raman_active": true, "kinetic_energy": "H 92%", "motion": "bends C₂H₂O₄ groups"}, {"frequency_cm-1": 1260, "symmetry": "Bu (⊥ b)", "relative_intensity": 42, "raman_active": false, "kinetic_energy": "O 46%, C 36%, H 19%", "motion": "stretches C–O"}, {"frequency_cm-1": 1266, "symmetry": "Au (∥ b)", "relative_intensity": 31, "raman_active": false, "kinetic_energy": "O 49%, C 37%", "motion": "stretches C–O"}, {"frequency_cm-1": 1321, "symmetry": "Bu (⊥ b)", "relative_intensity": 22, "raman_active": false, "kinetic_energy": "O 47%, C 46%", "motion": "stretches C–O"}, {"frequency_cm-1": 1323, "symmetry": "Au (∥ b)", "relative_intensity": 10, "raman_active": false, "kinetic_energy": "O 46%, C 46%", "motion": "stretches C–O"}, {"frequency_cm-1": 1380, "symmetry": "Bg", "relative_intensity": null, "raman_active": true, "kinetic_energy": "C 51%, O 30%, H 19%", "motion": "stretches C–O"}, {"frequency_cm-1": 1385, "symmetry": "Ag", "relative_intensity": null, "raman_active": true, "kinetic_energy": "C 51%, O 30%, H 19%", "motion": "stretches C–O"}, {"frequency_cm-1": 1458, "symmetry": "Ag", "relative_intensity": null, "raman_active": true, "kinetic_energy": "C 60%, O 27%", "motion": "stretches C–O"}, {"frequency_cm-1": 1463, "symmetry": "Bg", "relative_intensity": null, "raman_active": true, "kinetic_energy": "C 62%, O 28%", "motion": "stretches C–O"}, {"frequency_cm-1": 1476, "symmetry": "Bu (⊥ b)", "relative_intensity": 20, "raman_active": false, "kinetic_energy": "H 65%, O 19%, C 16%", "motion": "bends C₂H₂O₄ groups"}, {"frequency_cm-1": 1480, "symmetry": "Au (∥ b)", "relative_intensity": 6, "raman_active": false, "kinetic_energy": "H 71%, O 16%", "motion": "bends C₂H₂O₄ groups"}, {"frequency_cm-1": 1490, "symmetry": "Bg", "relative_intensity": null, "raman_active": true, "kinetic_energy": "H 43%, C 36%, O 21%"}, {"frequency_cm-1": 1490, "symmetry": "Ag", "relative_intensity": null, "raman_active": true, "kinetic_energy": "C 40%, H 38%, O 22%"}, {"frequency_cm-1": 1566, "symmetry": "Bu (⊥ b)", "relative_intensity": 85, "raman_active": false, "kinetic_energy": "C 42%, H 38%, O 21%", "motion": "stretches C–O antisymmetrically"}, {"frequency_cm-1": 1591, "symmetry": "Au (∥ b)", "relative_intensity": 19, "raman_active": false, "kinetic_energy": "C 44%, H 33%, O 23%", "motion": "stretches C–O antisymmetrically"}, {"frequency_cm-1": 1599, "symmetry": "Ag", "relative_intensity": null, "raman_active": true, "kinetic_energy": "C 49%, H 35%, O 16%", "motion": "stretches C–O antisymmetrically"}, {"frequency_cm-1": 1602, "symmetry": "Bg", "relative_intensity": null, "raman_active": true, "kinetic_energy": "C 51%, H 33%, O 17%", "motion": "stretches C–O antisymmetrically"}, {"frequency_cm-1": 1624, "symmetry": "Ag", "relative_intensity": null, "raman_active": true, "kinetic_energy": "H 93%", "motion": "bends H₂O groups"}, {"frequency_cm-1": 1625, "symmetry": "Au (∥ b)", "relative_intensity": 3, "raman_active": false, "kinetic_energy": "H 92%", "motion": "bends H₂O groups"}, {"frequency_cm-1": 1693, "symmetry": "Bu (⊥ b)", "relative_intensity": 9, "raman_active": false, "kinetic_energy": "C 58%, O 33%", "motion": "stretches C–O"}, {"frequency_cm-1": 1701, "symmetry": "Bg", "relative_intensity": null, "raman_active": true, "kinetic_energy": "H 72%, C 16%", "motion": "bends H₂O groups"}, {"frequency_cm-1": 1703, "symmetry": "Au (∥ b)", "relative_intensity": 27, "raman_active": false, "kinetic_energy": "C 55%, O 33%", "motion": "stretches C–O"}, {"frequency_cm-1": 1708, "symmetry": "Bu (⊥ b)", "relative_intensity": 4, "raman_active": false, "kinetic_energy": "H 89%", "motion": "bends H₂O groups"}, {"frequency_cm-1": 1721, "symmetry": "Ag", "relative_intensity": null, "raman_active": true, "kinetic_energy": "C 66%, O 28%", "motion": "stretches C–O"}, {"frequency_cm-1": 1723, "symmetry": "Bg", "relative_intensity": null, "raman_active": true, "kinetic_energy": "C 50%, H 27%, O 22%", "motion": "stretches C–O"}, {"frequency_cm-1": 1944, "symmetry": "Bu (⊥ b)", "relative_intensity": 81, "raman_active": false, "kinetic_energy": "H 64%, C 21%", "motion": "stretches O–H"}, {"frequency_cm-1": 1972, "symmetry": "Au (∥ b)", "relative_intensity": 100, "raman_active": false, "kinetic_energy": "H 57%, C 27%, O 17%", "motion": "stretches O–H"}, {"frequency_cm-1": 2002, "symmetry": "Ag", "relative_intensity": null, "raman_active": true, "kinetic_energy": "H 70%, C 18%", "motion": "stretches O–H"}, {"frequency_cm-1": 2005, "symmetry": "Bg", "relative_intensity": null, "raman_active": true, "kinetic_energy": "H 71%, C 17%", "motion": "stretches O–H"}, {"frequency_cm-1": 3495, "symmetry": "Bu (⊥ b)", "relative_intensity": 8, "raman_active": false, "kinetic_energy": "H 95%", "motion": "stretches O–H"}, {"frequency_cm-1": 3498, "symmetry": "Bg", "relative_intensity": null, "raman_active": true, "kinetic_energy": "H 95%", "motion": "stretches O–H"}, {"frequency_cm-1": 3499, "symmetry": "Au (∥ b)", "relative_intensity": 57, "raman_active": false, "kinetic_energy": "H 94%", "motion": "stretches O–H"}, {"frequency_cm-1": 3500, "symmetry": "Ag", "relative_intensity": null, "raman_active": true, "kinetic_energy": "H 94%", "motion": "stretches O–H"}, {"frequency_cm-1": 3656, "symmetry": "Au (∥ b)", "relative_intensity": 0, "raman_active": false, "kinetic_energy": "H 94%", "motion": "stretches O–H"}, {"frequency_cm-1": 3656, "symmetry": "Ag", "relative_intensity": null, "raman_active": true, "kinetic_energy": "H 94%", "motion": "stretches O–H"}, {"frequency_cm-1": 3675, "symmetry": "Bu (⊥ b)", "relative_intensity": 34, "raman_active": false, "kinetic_energy": "H 94%", "motion": "stretches O–H"}, {"frequency_cm-1": 3687, "symmetry": "Bg", "relative_intensity": null, "raman_active": true, "kinetic_energy": "H 93%", "motion": "stretches O–H"}]}, "structure": {"cell": {"a": 14.295, "b": 5.323, "c": 12.261, "beta": 116.15}, "sites": [["Ba", "4e", 0, 0.1613, 0.25], ["H", "8f", 0.1076, 0.0841, 0.0452], ["H", "8f", 0.1901, 0.2655, 0.8137], ["H", "8f", 0.2324, 0.0814, 0.7489], ["C", "8f", 0.0239, 0.3875, 0.9818], ["C", "8f", 0.2341, 0.1619, 0.5391], ["O", "8f", 0.0111, 0.3575, 0.8776], ["O", "8f", 0.0772, 0.2418, 0.0737], ["O", "8f", 0.1372, 0.1195, 0.4971], ["O", "8f", 0.1881, 0.0896, 0.7901], ["O", "8f", 0.197, 0.4233, 0.3646]], "relaxed_in": "r²SCAN+rVV10", "starting_structure": "a calculated one from the Materials Project"}, "ground_state": {"method": "r²SCAN+rVV10", "program": "dft", "energy_above_hull_meV_per_atom": 49, "magnetic_order": "none"}, "notes_on_the_results": {"notes": ["The second strongest line, at 1566 cm⁻¹, is 85% as strong as the strongest, so a small error could make them change places.", "The Born charges, as means over directions and each element's atoms, are 2.82 for Ba, 0.68 for H, 1.54 for C and −1.31 for O. A line's dipole needn't follow from the mean Born charges, since their principal values run from 0.22 to 2.44 for H, from 0.51 to 2.94 for C and from −2.69 to −0.50 for O.", "A proton lies in a short hydrogen bond, which harmonic vibrations describe poorly."]}, "run_times": {"this_property": ["r²SCAN+rVV10 finite-difference Γ-point phonons with their ground state (42 atoms, 30 k-points): 7.8 min on 16 vCPUs (Intel Xeon).", "r²SCAN DFPT permittivity and Born charges with their ground state (42 atoms, 30 k-points, further k-points of its own for the field's response): 19 s on 16 vCPUs (Intel Xeon).", "Together these used 2.2 vCPU-hours."]}}